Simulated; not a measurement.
{"formula": "CoPt3", "space_group": "Pm-3m", "property": "plasma frequency and Fermi velocity", "method": {"name": "r²SCAN", "program": "The DFT code and BoltzTraP2 26.3.1", "known_error": "In our tests on 28 metals, its plasma frequencies missed the measured ones by 13% in the median and were mostly too high, most of all in the magnets Fe and FeSn, at 1.7 and 2.6 times the measured."}, "notes": ["BoltzTraP2 interpolated the bands from 1938 irreducible k-points. The sums over the Fermi surface are at 300 K, without spin–orbit coupling. The plasma frequency is Drude's, unscreened. All electrons are taken to have one mean free path λ, which isn't calculated. Correlations that make electrons heavier are left out.", "These are the figures of the magnetic order that is given, and can change much with that order.", "The remaining notes are on the crystal's structure and ground state.", "r²SCAN can give a metal moments that are too large, or that the real one lacks, and can choose the wrong order."], "caution": "Some of these results are doubtful; see the notes after them.", "values": {"plasma_frequency_eV": 6.43, "rms_fermi_velocity_1e5_m_per_s": 5.41, "resistivity_times_mean_free_path_1e-16_ohm_m2": 7.16, "spin_polarisation_of_current_percent": 11}, "structure": {"cell": {"a": 3.871}, "sites": [["Co", "1a", 0, 0, 0], ["Pt", "3c", 0, 0.5, 0.5]], "relaxed_in": "r²SCAN", "starting_structure": "a measured one from the Crystallography Open Database"}, "ground_state": {"method": "r²SCAN", "program": "dft", "energy_above_hull_meV_per_atom": 0, "magnetic_order": "ferromagnetic"}, "notes_on_the_results": {"notes": ["The mean plasma frequency is 4.80 eV for the majority spin and 4.29 eV for the minority spin, which add in squares. In these sums the two spins have 0.37 and 0.41 states per eV and atom, with root-mean-square velocities of 5.85 and 4.99 × 10⁵ m/s. With one relaxation time, the current's spin polarisation is 11%, in favour of the majority spin.", "A check of the slopes at some points suggests that the interpolation makes the plasma frequency about 4% too low.", "The remaining notes are on the crystal's structure and ground state.", "Learned potentials relaxed some other structures of this formula and put them higher, and DFT didn't calculate them, so one may still be lower."]}, "run_times": {"this_property": ["r²SCAN single point with band energies, 7 runs (4 atoms, 3,456 k-points, spin-polarised): from 40 s (bands at 140 k-points) to 75 s (bands at 330 k-points) on 4 vCPUs, summing to 5.9 min.", "r²SCAN single point with band energies, 5 runs (4 atoms, 3,456 k-points, spin-polarised): from 11 s to 21 s (both of those: bands at 646 k-points) on 16 vCPUs (AMD EPYC), summing to 76 s.", "BoltzTraP2, band interpolation and Boltzmann transport, 5 runs (4 atoms): from 31 s (15 bands, 60 irreducible k-points) to 89 s (16 bands, 1,938 irreducible k-points) on 4 vCPUs, summing to 4.2 min.", "Together these used 61 vCPU-minutes."]}}